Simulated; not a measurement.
{"formula": "CoMo2S4", "space_group": "C2/c", "property": "magnetic ground state among collinear orders", "method": {"name": "r²SCAN", "program": "dft", "known_error": "On insulators without a U in our tests, it told rightly whether a magnet has a net moment or is an antiferromagnet in 124 of 135, missed measured ordered moments by 0.4 μB on average, and gave an order to 9 of 22 that really have none. Its competing phases and elements may have used one too. Put on one zero, their energies agreed within 0.13 meV per atom in nine of ten, but about one magnetic run in fifty ended in another state."}, "notes": ["The moments are spins alone, and a site's is that within a sphere whose radius is about 0.4 of its atom's shortest bond.", "A label such as Mo1 counts that element's sites, in the structure's order.", "A measured crystal that otherwise matches it is reported with a distortion to a lower symmetry, which the calculated one lacks.", "r²SCAN's large moments can open a gap in a chalcogenide or pnictide of Fe, Co or Ni that is really a metal, as FeSe is, though a real gap may also be over twice as wide.", "r²SCAN puts the magnetic metals Cr, Fe and Co too low in energy beside many of their compounds, so this crystal's energy above the hull may be too high."], "caution": "Some of these results are doubtful; see the notes after them.", "structure": {"cell": {"a": 11.877, "b": 6.583, "c": 12.806, "beta": 115.98}, "sites": [["Co", "8f", 0.2395, 0.1257, 0.2466], ["Mo", "8f", 0.0912, 0.1528, 0.9928], ["Mo", "8f", 0.0993, 0.4014, 0.494], ["S", "8f", 0.0189, 0.1279, 0.1363], ["S", "8f", 0.0408, 0.3809, 0.6497], ["S", "8f", 0.2334, 0.131, 0.884], ["S", "8f", 0.2467, 0.38, 0.3935]], "relaxed_in": "r²SCAN", "starting_structure": "a measured one from the Crystallography Open Database"}, "values": {"magnetic_order": "antiferromagnetic", "kind_of_order_is_decided_in_this_method": true, "net_moment_μB_per_formula_unit": 0.0, "site_moments_μB": {"Co": [2.14, -2.14], "Mo1": [0.08, -0.08]}, "list_of_orders": [{"order": "the ground state's order (spins opposed in all of the Co–Co pairs at 3.30 Å, all at 5.73 Å, half at 6.59 Å, none at 6.61 Å and all at 6.63 Å)", "energy_meV_per_magnetic_atom": -82}, {"order": "spins opposed in all of the Co–Co pairs at 3.30 Å, all at 5.73 Å, none at 6.59 Å, all at 6.61 Å and none at 6.63 Å", "energy_meV_per_magnetic_atom": -79}, {"order": "spins opposed in all of the Co–Co pairs at 3.30 Å, none at 5.73 Å, 1/4 at 6.59 Å, all at 6.61 Å and none at 6.63 Å", "energy_meV_per_magnetic_atom": -79}, {"order": "spins opposed in half of the Co–Co pairs at 3.30 Å, all at 5.73 Å, 7/8 at 6.59 Å, half at 6.61 Å and none at 6.63 Å", "energy_meV_per_magnetic_atom": -55}, {"order": "parallel spins", "energy_meV_per_magnetic_atom": 0}]}, "measured": ["The measured magnetic order of its Co atoms is antiferromagnetic, by neutron diffraction, on a powder, for the crystal whose published structure has space group Cc (Vaqueiro et al., Chemistry of Materials, 2002).", "The measured ordered moment of its Co atoms is 2.14 μB, at a low temperature, by neutron diffraction, on a powder, for the crystal whose published structure has space group Cc (Vaqueiro et al., Chemistry of Materials, 2002).", "A real order can be non-collinear, or repeat over a longer distance than any of the few arrangements that are calculated.", "An ordered moment that is measured by neutrons includes the orbital part, and in an antiferromagnet is lowered by zero-point fluctuations of the spins, while a calculated one is the spin within a sphere."], "ground_state": {"method": "r²SCAN", "program": "dft", "energy_above_hull_meV_per_atom": 75}, "notes_on_the_results": {"notes": ["By their coarse meshes of k-points, the list's energies can be several meV off.", "The crystal's relaxation began in space group Cc with 28 atoms in the primitive cell, and ended within 0.03 Å of the higher symmetry of space group C2/c.", "Spins are opposed in all of the Co–Co pairs at 3.30 Å. The spins form (1 1 −1) layers 1.3 to 1.5 Å apart, two up and two down.", "This is the lowest state found from 32 collinear starts. The list's distances and energies, per Co, are from rougher runs with fewer k-points, on one structure close to the final one. With the two compared states relaxed and with the full k-points, this state lies 66 meV per Co below the state whose large Co spins are parallel. The list leaves out further states, from −36 up."]}}